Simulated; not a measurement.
{"film": "Ir", "face": "Ir(111)", "precursor": "Ir(hfac)(CO)2", "co_reactants": ["CH3CH2I", "H2"], "abbreviations": {"Hhfac": "hexafluoroacetylacetone (enol), C5H2O2F6", "hfac": "hexafluoroacetylacetonate, C5HO2F6"}, "about": "A calculated cycle of thermal atomic layer deposition (ALD), in growth on one face of the film itself, so it says nothing of nucleation on another material. Its values are calculated, and use a measurement only where they say so. The precursor and the process may never have been tried, and volatility wasn't calculated. * marks an adsorbed species, (g) a gas and (s) a solid. Formulas show which atoms are joined, and no multiple bonds.", "caveat": "In rev-vdW-DF2's tests of this slab with Cl, CO and an adatom, a finer k-mesh than the energies' moved an energy of adsorption by up to 0.02 eV (1.0%), a wider cell (where the site was the same) by 0.05 eV (2.3%), and more held layers by 0.06 eV (2.9%), where the percentages are of those energies' mean size.", "series": ["Thermal ALD on Ir(111) with CH3CH2I and then H2, in which the metal's precursor changes", "Thermal ALD on Ir(111) from Ir(hfac)(CO)2, in which the co-reactant changes", "Thermal ALD from Ir(hfac)(CO)2 and CH3CH2I and then H2, in which the film or its face changes"], "conditions": "Ir(hfac)(CO)2 at 10 Pa for 2 s, then CH3CH2I at 100 Pa for 10 s, then H2 at 100 Pa for 10 s, each followed by 5 s in vacuum.", "method": {"slab": "The slab was cut from the crystal at rev-vdW-DF2's lattice (a = 3.859 Å), and is 11.1 Å thick, with its lowest 67% of atoms held.", "dft": "Plane-wave PAW DFT in our DFT code. Each adsorbed fragment and each step was calculated alone on a slab about 11 to 14 Å wide. Learned potentials proposed poses and paths, and rev-vdW-DF2 gave the structures and the adsorbates' harmonic vibrations. r²SCAN+rVV10, optB88-vdW and RPBE are single points on those. optB88-vdW is close kin to rev-vdW-DF2, so their agreement shows little. RPBE has no dispersion, and can leave a molecule unbound on those structures, which acts as a false barrier to its landing, so its kinetics means little for bulky precursors.", "network": "The steps were listed by rule: the loss of each ligand, the scissions of small fragments, chosen transfers of H and of ligands, and the ways to volatile products. A step outside that list may be faster. A metal complex or silane that any of our cycles doses is taken only in the pose in which it lands, even where a step makes it on the face. Some have a form that is lower by 0.2 to about 2 eV, so such a step can be far too slow. A larger ligand breaks down only by the one or two routes that a rough search with the learned potential PET-MAD found easiest, and takes H in one order. That choice matters: for one Ru precursor, adding other cycles' carbon fragments cut the growth 7 to 600 times, and the precursor's own deposition thousands of times.", "rates": "Harmonic transition-state theory, on the adsorbates' own modes less a saddle's lowest, with those under 50 cm⁻¹ raised to that, and ideal gases with their full entropy. There's no tunnelling, and equivalent paths count once. Diffusion and a molecule's landing in its adsorbed state are assumed to have no barrier. An atom joins or leaves a solid, with no barrier, as a bare adatom. On a flat face a lone one usually lies well above the solid, so the last ligand may leave more easily at a real step or island. A metal atom can also do so with one of the face's O, as at a kink, and in a further run with one halogen. Either can give etching, which may or may not be real. Where DFT's layers of a compound film's own elements, or of Al or Zn, gather into islands, atoms also pass straight between those and the solids, which can speed etching as well as growth, though a step's values are a lone adatom's. Other atoms first have to leave theirs.", "simulation": "Our own mean-field rate equations, with 15 sites a nm² and nothing fitted to measurements, ran from the clean face for up to 100 cycles. Residues can go on building up for thousands, so even a growth that isn't marked as still changing may later fall, or stop. By-products never return, one with a metal, Si or B but no C or H leaves no faster than its vapour pressure in that functional allows (where it isn't also a reactant, and the calculated solids and 100 Pa of O2 can make it up; RPBE's is often many powers of ten above the others', and can give false etching), and the face keeps its structure. In a cycle, residues stay on top and block the face, and a solid that their chemical potentials favour is only noted. The precursor was also run by itself, on the steps that all its cycles on this face share, and once more with its metal's carbides, nitrides, oxides and phosphides free to grow and one atomic layer of the film within reach. Any carbon of its own can also become graphite, with no barrier, in a third such run, and in no other. In those three its own O, and its N except on a nitride, are crowded as its other fragments are. No other solid has a surface of its own, so the model can miss the growth of an oxide that ends a real window. The cycles ended sooner only where they repeated exactly, or were very slow to integrate. Any others are marked as still changing if their deposit varied by over 5% plus 0.005 atoms a nm² in the last 30, unless they swing. A swing's mean can depend on the time steps. Bare foreign adatoms that are under 1e-20 a site name no solid, unless the face also holds islands of them, or bare carbon chains.", "crowding": "A fragment's binding weakens as in DFT's layers of it, or of one with the same two or more atoms other than H, and steeply beyond the densest, which a small cell can make too sharp for a large ligand. Any other, and NH3, is raised by the layer's spreading pressure times its van der Waals footprint, and if it's volatile by at most its binding. Any attraction in DFT's layers is left out, unless single atoms gather into islands. A gas with a calculated vapour pressure counts as volatile above 1e-4 Pa, a sharp switch that can itself start or stop the growth. Only this cycle's own layers lend their curves, so another cycle on this face may crowd the same fragment differently. A molecule that may lie on top of the layer takes almost no room, so one that evaporates slowly can pile up past a layer. A metal complex's saddle is raised as its reactants are, and any other by the mean of its two sides. There are no hydrogen bonds between unlike species, so NH3 and H2O are hindered too much. In 5678 of our rev-vdW-DF2 calculations of a fragment or a saddle in a layer of another, made after this rule was chosen, the mean rise was 0.52 eV, and 0.80 eV by this rule, whose mean error was 0.50 eV (77% of the rises' mean size). 40% of those layers were of O, CO, Cl or F, and 75% on pure metals. A full layer can jam, since a step's products need their whole size in it, which can give a false lack of growth. Growth can be very sensitive to those sizes: making one residue 7% smaller cut one cycle's a hundredfold, and giving fragments that differ only in H their own sizes, in place of one, moved some onsets by over 200 K, in several functionals alike. The model also assumes that H crowds only H, that bare metal atoms crowd only each other, that a co-reactant's own O, N, halogen, Si, B, Al or Zn species crowd only each other (but for O beside a halide or oxide precursor), and that all the rest crowd each other. In DFT's layers those groups do crowd each other. The assumption stands in for a real layer's defects and for reactions on top of it, so the groups' amounts can add up to more than a real face holds. One further run has a single group. Where a layer was calculated in two cells, and its lone fragment binds more strongly in the wider one than in the narrower, that gain is left out, as is any smaller repulsion."}, "checks_against_measurements": ["This model missed our pass mark against published processes (70% of each outcome right, and temperatures within 50 K, better than guessing their median and 75% in order). So did an earlier version, whose cases guided its changes. It ran at its own doses, on flat faces, and is fitted to no case, but wasn't built blind to any. Growth counted, self-limited or not, at any temperature that the paper tried, unless one foreign solid stayed favoured. The figures are rev-vdW-DF2's. Its new cases are too few for a pass. Of 6 processes that grew the metal, it grew it in 3, but all of those are just old cases with one more dose. In 6 that grew an oxide or a nitride, it grew no metal, but nothing else either. For 7 precursors, its temperatures of decomposition were a mean 219 K from the published ones (42% of the absolute temperature; +162 K with its sign), or 120 K (23%; +40 K) if their carbon can become graphite, against 85 K for guessing their median. Many of the published ones are only upper bounds, and one is disputed. On the old cases, which are no test of the changes, it grew the metal in 19 of the 24 that did (RPBE in 4, and rev-vdW-DF2 in 2 if every adsorbate crowds every other), and wrongly in 3 of the 11 that didn't. It was off by 78 K (16%; +58 K) in 18 lowest reported temperatures of growth, against 47 K for guessing, and by 267 K (50%; +255 K) in 8 of decomposition, or 126 K (24%; +37 K) with graphite, against 86 K. Temperatures outside 50 to 650 °C count as those ends, and without graphite 9 of the 15 precursors didn't decompose below 650 °C. Most of the processes that grew the metal burn the ligands of Ru, Rh or Ir, and none confirms the model's growth from a chloride, or of a silicide or an aluminide.", "Against the tabulated enthalpies of 26 whole reactions of 12 precursors (halides, carbonyls and RuO₄), for each molecule of precursor, the mean absolute error was 1.57 eV (47% of the mean size) in rev-vdW-DF2, 1.59 (47%) in r²SCAN+rVV10, 1.94 (57%) in optB88-vdW and 1.76 (52%) in RPBE. Every one was too far uphill in every method, so the methods' spread doesn't show this error. VASP repeated three of them in all but RPBE, and was a further 0.05 to 0.36 eV uphill (2% to 13% of the error). In rev-vdW-DF2, 93 differences between them of over 0.3 eV (5.1 on average) were 15% off, and 95% had the right sign. So rev-vdW-DF2 missed our pass mark (0.5 eV and 15%). For 3 that burn two precursors' ligands, the mean absolute error was 5.53 eV (8.9% of the mean size) in rev-vdW-DF2, 4.46 (7.1%) in r²SCAN+rVV10, 5.67 (9.1%) in optB88-vdW and 4.88 (7.8%) in RPBE. So rev-vdW-DF2 missed our pass mark (the same).", "Against 15 barriers of small molecules on Ru, Rh, Ir and NiAl, derived from measurements (three are those of functionals that match molecular beams, one of them RPBE), the mean absolute error was 0.41 eV (46% of the mean size) in rev-vdW-DF2, 0.50 (55%) in r²SCAN+rVV10, 0.35 (39%) in optB88-vdW and 0.16 (18%) in RPBE. On average rev-vdW-DF2 put the 7 from the gas 0.56 eV (77%) too low, the 5 splittings on the surface 0.29 eV (31%) too low and the 3 recombinations 0.28 eV (22%) too high. In rev-vdW-DF2, 29 differences between them of over 0.2 eV (0.87 on average) were 58% off, and 86% had the right sign. So rev-vdW-DF2 missed our pass mark (0.2 eV and 25%, with differences under 50% off and 85% right in sign). RPBE met it. Trends between faces are barely tested. No measured case had a halogen, a precursor or a large ligand, or was on Mo or a silicide.", "Against 9 binding energies of H, O and small molecules on Ru, Rh and Ir, derived from measurements, the mean absolute error was 0.33 eV (29% of the mean size) in rev-vdW-DF2, 0.49 (43%) in r²SCAN+rVV10, 0.33 (29%) in optB88-vdW and 0.29 (25%) in RPBE. In rev-vdW-DF2, all of them were too strong. RPBE's error is mostly that of NH₃ and two alkanes, which it binds too weakly or not at all. In rev-vdW-DF2, 7 differences between them of over 0.2 eV (0.61 on average) were 25% off, and 100% had the right sign. So rev-vdW-DF2 missed our pass mark (0.2 eV and 25%, with differences under 50% off and 85% right in sign). Trends between faces are barely tested. No measured case had a halogen, a precursor or a large ligand, or was on Mo or a compound."], "this_network": {"fragments": 71, "steps": {"with a saddle": 94, "with an estimated top": 3, "dropped, since a fragment of theirs falls apart by itself": 5}, "layers": 13}, "how_steps_are_given": "Each functional's list is the reaction energy and the barrier (electronic, in eV), and log10 of the rate constant per second at 200, 300 and 400 °C. All are for the bare face, and count from reactants that lie apart, so crowding changes them. A rate is the constant times each reactant's coverage, and a landing's is for one site at its dose's pressure. The bonds and the prefactor are rev-vdW-DF2's, and the prefactor goes with the electronic barrier at 300 °C. The lists of fastest steps rank only scissions, chosen transfers and desorption, and not additions or most other reverse steps, which may be faster.", "cycle": {"simulation": "rev-vdW-DF2's at 300 °C", "outcome": "self-limited growth, with solid C favoured", "its last cycle's balance for each Ir atom, to two figures, without traces but with side reactions, which an endless supply of gas can make huge": "Ir(hfac)(CO)2(g) + 260 CH3CH2I(g) → Ir(s) + 2 CF3CHO(g) + 260 C2H4(g) + 1.1 C2H2(g) + 2 CO(g) + 120 H2(g) + 120 I2(g) + 2.3 CH4(g) + 19 HI(g)", "doubt": "For its gases to leave at 300 °C, the model's crowding has to weaken their binding: I2's by at least 2.0 eV. On a real face they may stay, or react in another way.", "route": "One closed route along that cycle's net flows, for one unit of Ir. Others run beside it, so its net reaction needn't be the balance.", "net": {"reaction": "Ir(hfac)(CO)2(g) + CH3CH2I(g) + 3/2 H2(g) → Ir(s) + 2 CF3CHO(g) + C2H2(g) + 2 CO(g) + CH4(g) + HI(g)", "electronic energy, and free energy at 200, 300 and 400 °C with each gas at 1 bar, in eV": {"rev-vdW-DF2": [4.21, 1.1, 0.5, -0.09], "r²SCAN+rVV10": [4.49, 1.38, 0.78, 0.19], "optB88-vdW": [4.23, 1.12, 0.52, -0.07], "RPBE": [3.56, 0.46, -0.14, -0.73]}, "agreement": "The functionals disagree on the sign at 300 °C, where they differ by up to 0.92 eV, or 190% of its mean size.", "by_other_methods": {"about": "Enthalpy at 298 K, partly from measurement. The gases and the solid's free atoms are in each method, in Gaussians, with rev-vdW-DF2's vibrations. The atoms condense by their elements' measured enthalpies of sublimation (CRC Handbook, 2000), and a compound forms from its elements in rev-vdW-DF2. It has no spin–orbit coupling, whose lowering of a heavy atom would put deposition further downhill. No rate or simulation uses it. Against the tabulated enthalpies of 12 reductions of gaseous halides and oxides by H₂, the mean absolute error was 0.46 eV (20% of the mean size) in ωB97M-V, 0.55 (23%) in ωB97M(2) and 0.35 (15%) in CCSD(T). So ωB97M-V missed our pass mark (0.5 eV and 15%). On the 26 reactions by which the slabs' methods were checked, the mean absolute error was 0.72 eV (21% of the mean size) in ωB97M-V, 0.85 (25%) in ωB97M(2) and 0.32 (9.4%) in CCSD(T). On the 3 that burn ligands, the mean absolute error was 1.68 eV (2.7% of the mean size) in ωB97M-V, 1.68 (2.7%) in ωB97M(2) and 0.32 (2.1%) in CCSD(T) (on the 1 that gave a value). No scored case had Rh or Ir.", "enthalpy_at_25_°C_eV": {"CCSD(T)": 3.29, "ωB97M-V": 3.06, "ωB97M(2)": 3.8}}}, "doses": [{"dose": "Ir(hfac)(CO)2", "sum": "Ir(hfac)(CO)2(g) → Ir(s) + CC(CF3)O* + CF3CHO(g) + 2 CO(g)", "steps": [{"step": "Ir(hfac)(CO)2(g) → Ir(hfac)(CO)2*", "rev-vdW-DF2": [-2.85, 0.0, 3.6, 3.5, 3.5], "r²SCAN+rVV10": [-3.62, 0.0, 3.6, 3.5, 3.5], "optB88-vdW": [-2.84, 0.0, 3.6, 3.5, 3.5], "RPBE": [-0.07, 0.0, -2.3, -2.4, -2.4]}, {"step": "Ir(hfac)(CO)2* → Ir(hfac)(CO)* + CO*", "rev-vdW-DF2": [-0.17, 0.32, 9.6, 10.3, 10.7], "r²SCAN+rVV10": [-0.23, 0.28, 10.1, 10.6, 11.0], "optB88-vdW": [-0.2, 0.3, 9.8, 10.4, 10.8], "RPBE": [-0.38, 0.22, 10.6, 11.1, 11.4], "bonds_at_the_saddle": "Ir–C 2.92 Å", "log10_prefactor": 13.1}, {"step": "Ir(hfac)(CO)* → Ir(CO)* + hfac*", "note": "Its top is the highest of several saddles.", "rev-vdW-DF2": [0.27, 0.68, 5.7, 6.9, 7.8], "r²SCAN+rVV10": [0.24, 0.67, 5.9, 7.1, 7.9], "optB88-vdW": [0.35, 0.74, 5.1, 6.4, 7.4], "RPBE": [0.34, 0.74, 5.1, 6.4, 7.4], "bonds_at_the_saddle": "Ir–O 3.19 Å", "log10_prefactor": 13.0}, {"step": "hfac* → CHC(CF3)O* + CF3CO*", "rev-vdW-DF2": [-0.39, 0.44, 8.8, 9.6, 10.2], "r²SCAN+rVV10": [-0.33, 0.55, 7.6, 8.6, 9.3], "optB88-vdW": [-0.39, 0.38, 9.4, 10.1, 10.6], "RPBE": [-1.02, 0.1, 12.4, 12.6, 12.7], "bonds_at_the_saddle": "C–C 2.14 Å", "log10_prefactor": 13.5}, {"step": "CHC(CF3)O* → CC(CF3)O* + H*", "rev-vdW-DF2": [0.11, 0.6, 8.2, 9.1, 9.7], "r²SCAN+rVV10": [-0.02, 0.49, 9.4, 10.1, 10.5], "optB88-vdW": [0.19, 0.71, 7.1, 8.2, 8.9], "RPBE": [0.34, 0.85, 5.6, 6.9, 7.9], "bonds_at_the_saddle": "C–H 1.54 Å", "log10_prefactor": 14.4}, {"step": "CF3CO* + H* → CF3CHO*", "rev-vdW-DF2": [0.53, 0.71, 3.9, 5.3, 6.2], "r²SCAN+rVV10": [0.58, 0.8, 3.0, 4.5, 5.6], "optB88-vdW": [0.51, 0.72, 3.8, 5.2, 6.2], "RPBE": [0.7, 0.79, 3.2, 4.6, 5.7], "bonds_at_the_saddle": "C–H 1.20 Å", "log10_prefactor": 11.6}, {"step": "CF3CHO* → CF3CHO(g)", "rev-vdW-DF2": [1.14, 1.14, 7.0, 9.0, 10.3], "r²SCAN+rVV10": [1.5, 1.5, 3.2, 5.8, 7.6], "optB88-vdW": [1.15, 1.15, 6.9, 8.9, 10.2], "RPBE": [0.02, 0.02, 13.0, 13.1, 13.1], "log10_prefactor": 19.0}, {"step": "Ir(CO)* → Ir* + CO*", "rev-vdW-DF2": [0.11, 0.48, 7.4, 8.2, 8.8], "r²SCAN+rVV10": [0.08, 0.45, 7.6, 8.4, 9.0], "optB88-vdW": [0.12, 0.52, 6.9, 7.9, 8.5], "RPBE": [0.26, 0.73, 4.7, 6.0, 7.0], "bonds_at_the_saddle": "Ir–C 2.27 Å", "log10_prefactor": 12.4}, {"step": "CO* → CO(g)", "times": "2", "rev-vdW-DF2": [2.18, 2.18, -6.5, -2.7, 0.0], "r²SCAN+rVV10": [2.43, 2.43, -9.2, -4.8, -1.8], "optB88-vdW": [2.13, 2.13, -6.0, -2.3, 0.4], "RPBE": [1.8, 1.8, -2.5, 0.7, 2.9], "log10_prefactor": 16.5}, {"step": "Ir* → Ir(s)", "reaction_energy_eV": {"rev-vdW-DF2": -1.83, "r²SCAN+rVV10": -1.93, "optB88-vdW": -1.73, "RPBE": -1.72}}]}, {"dose": "CH3CH2I", "sum": "CC(CF3)O* + CH3CH2I(g) → CF3CHO(g) + C2H2(g) + HI(g) + CH*", "steps": [{"step": "CC(CF3)O* → CF3CO* + C*", "rev-vdW-DF2": [-0.12, 0.64, 6.4, 7.6, 8.4], "r²SCAN+rVV10": [-0.22, 0.62, 6.6, 7.8, 8.6], "optB88-vdW": [-0.13, 0.65, 6.3, 7.5, 8.4], "RPBE": [-0.18, 0.63, 6.5, 7.7, 8.5], "bonds_at_the_saddle": "C–C 2.04 Å", "log10_prefactor": 13.3}, {"step": "CH3CH2I(g) → CH3CH2I*", "rev-vdW-DF2": [-1.17, 0.0, 4.8, 4.8, 4.7], "r²SCAN+rVV10": [-1.42, 0.0, 4.8, 4.8, 4.7], "optB88-vdW": [-1.13, 0.0, 4.8, 4.8, 4.7], "RPBE": [-0.15, 0.0, 2.6, 2.5, 2.5]}, {"step": "CH3CH2I* → CH2CH2I* + H*", "note": "In DFT further bonds parted beyond its top.", "rev-vdW-DF2": [-0.15, 0.22, 11.4, 11.6, 11.8], "r²SCAN+rVV10": [-0.26, 0.23, 11.3, 11.6, 11.8], "optB88-vdW": [-0.14, 0.24, 11.2, 11.5, 11.7], "RPBE": [0.1, 0.29, 10.6, 11.0, 11.3], "bonds_at_the_saddle": "C–H 1.19 Å", "log10_prefactor": 13.5}, {"step": "CH2CH2I* → C2H4* + I*", "rev-vdW-DF2": [-1.45, 0.04, 13.0, 13.1, 13.1], "r²SCAN+rVV10": [-1.58, 0.04, 13.0, 13.1, 13.1], "optB88-vdW": [-1.37, 0.1, 12.7, 12.8, 12.9], "RPBE": [-1.31, 0.13, 12.3, 12.5, 12.7], "bonds_at_the_saddle": "C–I 2.62 Å", "log10_prefactor": 13.4}, {"step": "C2H4* → CH2CH* + H*", "rev-vdW-DF2": [-0.17, 0.28, 10.9, 11.2, 11.4], "r²SCAN+rVV10": [-0.25, 0.2, 11.7, 11.8, 12.0], "optB88-vdW": [-0.08, 0.4, 9.6, 10.1, 10.5], "RPBE": [-0.06, 0.39, 9.7, 10.2, 10.6], "bonds_at_the_saddle": "C–H 1.48 Å", "log10_prefactor": 13.6}, {"step": "CH2CH* → C2H2* + H*", "rev-vdW-DF2": [-0.35, 0.32, 10.6, 11.1, 11.4], "r²SCAN+rVV10": [-0.48, 0.21, 11.8, 12.0, 12.2], "optB88-vdW": [-0.29, 0.42, 9.5, 10.2, 10.6], "RPBE": [-0.29, 0.38, 10.0, 10.5, 10.9], "bonds_at_the_saddle": "C–H 1.37 Å", "log10_prefactor": 13.8}, {"step": "CF3CO* + H* → CF3CHO*", "values": "as above"}, {"step": "CF3CHO* → CF3CHO(g)", "values": "as above"}, {"step": "C2H2* → C2H2(g)", "rev-vdW-DF2": [3.06, 3.06, -14.7, -9.2, -5.3], "r²SCAN+rVV10": [3.38, 3.38, -18.1, -12.0, -7.7], "optB88-vdW": [2.89, 2.89, -13.0, -7.7, -4.0], "RPBE": [2.31, 2.31, -6.8, -2.6, 0.3], "log10_prefactor": 17.7}, {"step": "C* + H* → CH*", "rev-vdW-DF2": [-0.47, 0.63, 6.5, 7.6, 8.4], "r²SCAN+rVV10": [-0.37, 0.68, 6.0, 7.2, 8.1], "optB88-vdW": [-0.5, 0.66, 6.2, 7.3, 8.2], "RPBE": [-0.54, 0.62, 6.6, 7.7, 8.5], "bonds_at_the_saddle": "C–H 1.53 Å", "log10_prefactor": 13.2}, {"step": "H* + I* → HI*, with no saddle by assumption", "note": "Many starts of HI* fell apart as they relaxed on the learned potential PET-MAD, so the simulation lets it split and rejoin with no saddle, beside any path that has one. DFT didn't test that.", "reaction_energy_eV": {"rev-vdW-DF2": 1.79, "r²SCAN+rVV10": 2.01, "optB88-vdW": 1.71, "RPBE": 1.63}}, {"step": "HI* → HI(g)", "rev-vdW-DF2": [0.71, 0.71, 7.5, 8.7, 9.5], "r²SCAN+rVV10": [0.86, 0.86, 5.9, 7.3, 8.3], "optB88-vdW": [0.7, 0.7, 7.6, 8.8, 9.5], "RPBE": [0.08, 0.08, 13.0, 13.1, 13.1], "log10_prefactor": 14.9}]}, {"dose": "H2", "sum": "3/2 H2(g) + CH* → CH4(g)", "steps": [{"step": "H2(g) → H2*", "times": "3/2", "rev-vdW-DF2": [-0.05, 0.0, 5.8, 5.7, 5.7], "r²SCAN+rVV10": [-0.06, 0.0, 5.8, 5.7, 5.7], "optB88-vdW": [-0.06, 0.0, 5.8, 5.7, 5.7], "RPBE": [0.02, 0.02, 5.8, 5.7, 5.7]}, {"step": "H2* → 2 H*", "times": "3/2", "rev-vdW-DF2": [-0.96, 0.06, 10.7, 10.8, 10.9], "r²SCAN+rVV10": [-1.18, 0.0, 11.3, 11.3, 11.3], "optB88-vdW": [-0.88, 0.07, 10.6, 10.7, 10.8], "RPBE": [-0.77, 0.16, 9.6, 9.9, 10.1], "bonds_at_the_saddle": "H–H 0.76 Å", "log10_prefactor": 11.3}, {"step": "CH* + H* → CH2*", "rev-vdW-DF2": [0.74, 0.82, 3.5, 5.1, 6.3], "r²SCAN+rVV10": [0.85, 0.91, 2.5, 4.3, 5.6], "optB88-vdW": [0.67, 0.78, 3.9, 5.5, 6.5], "RPBE": [0.67, 0.77, 4.0, 5.5, 6.6], "bonds_at_the_saddle": "C–H 1.13 Å", "log10_prefactor": 12.3}, {"step": "CH2* + H* → CH3*", "rev-vdW-DF2": [0.09, 0.4, 8.4, 9.2, 9.7], "r²SCAN+rVV10": [0.17, 0.41, 8.4, 9.1, 9.7], "optB88-vdW": [0.0, 0.43, 8.1, 8.9, 9.5], "RPBE": [-0.06, 0.39, 8.6, 9.3, 9.8], "bonds_at_the_saddle": "C–H 1.51 Å", "log10_prefactor": 12.7}, {"step": "CH3* + H* → CH4*", "rev-vdW-DF2": [0.13, 0.71, 5.5, 6.8, 7.7], "r²SCAN+rVV10": [0.25, 0.75, 5.1, 6.5, 7.4], "optB88-vdW": [0.08, 0.77, 4.9, 6.3, 7.3], "RPBE": [-0.22, 0.69, 5.7, 7.0, 7.9], "bonds_at_the_saddle": "C–H 1.51 Å", "log10_prefactor": 13.0}, {"step": "CH4* → CH4(g)", "rev-vdW-DF2": [0.14, 0.14, 11.4, 11.5, 11.5], "r²SCAN+rVV10": [0.19, 0.19, 10.9, 11.0, 11.1], "optB88-vdW": [0.18, 0.18, 11.0, 11.1, 11.2], "RPBE": [-0.09, 0.0, 13.0, 13.1, 13.1], "log10_prefactor": 12.7}]}]}, "competing_reactions": {"fastest_steps_of_each_reactant_and_ligand": {"Ir(hfac)(CO)2*": [{"step": "Ir(hfac)(CO)2* → Ir(hfac)(CO)* + CO*", "values": "as above"}, {"step": "Ir(hfac)(CO)2* → Ir(CO)2* + hfac*", "note": "Its top is the highest of several saddles.", "rev-vdW-DF2": [0.14, 0.85, 4.2, 5.8, 6.9], "r²SCAN+rVV10": [0.12, 0.81, 4.6, 6.1, 7.2], "optB88-vdW": [0.18, 0.87, 3.9, 5.6, 6.7], "RPBE": [-0.08, 0.88, 3.9, 5.5, 6.7], "bonds_at_the_saddle": "Ir–O 2.31 Å", "log10_prefactor": 13.3}, {"step": "Ir(hfac)(CO)2* → Ir(CF3C(O)CC(CF3)O)(CO)2* + H*", "rev-vdW-DF2": [-0.1, 1.06, 3.5, 5.3, 6.6], "r²SCAN+rVV10": [-0.16, 1.05, 3.7, 5.4, 6.7], "optB88-vdW": [0.01, 1.18, 2.2, 4.2, 5.6], "RPBE": [-0.15, 1.0, 4.1, 5.8, 7.0], "bonds_at_the_saddle": "C–H 1.47 Å", "log10_prefactor": 14.6}, {"step": "Ir(hfac)(CO)2* → Ir(hfac)(CO)2(g)", "rev-vdW-DF2": [2.85, 2.85, -10.7, -5.4, -1.8], "r²SCAN+rVV10": [3.62, 3.62, -18.9, -12.2, -7.5], "optB88-vdW": [2.84, 2.84, -10.7, -5.4, -1.7], "RPBE": [0.07, 0.07, 13.0, 13.1, 13.1], "log10_prefactor": 19.6}], "CH3CH2I*": [{"step": "CH3CH2I* → C2H5* + I*", "note": "In DFT further bonds parted beyond its top.", "rev-vdW-DF2": [-1.28, 0.21, 11.5, 11.7, 11.9], "r²SCAN+rVV10": [-1.45, 0.22, 11.3, 11.6, 11.8], "optB88-vdW": [-1.26, 0.23, 11.2, 11.5, 11.7], "RPBE": [-1.07, 0.28, 10.7, 11.1, 11.3], "bonds_at_the_saddle": "C–I 2.57 Å", "log10_prefactor": 13.5}, {"step": "CH3CH2I* → CH2CH2I* + H*", "values": "as above"}, {"step": "CH3CH2I* → CH3CH2I(g)", "rev-vdW-DF2": [1.17, 1.17, 4.3, 6.4, 7.8], "r²SCAN+rVV10": [1.42, 1.42, 1.7, 4.2, 5.9], "optB88-vdW": [1.13, 1.13, 4.8, 6.7, 8.1], "RPBE": [0.15, 0.15, 13.0, 13.1, 13.1], "log10_prefactor": 16.7}], "H2*": [{"step": "H2* → H2(g)", "rev-vdW-DF2": [0.05, 0.05, 11.1, 11.0, 11.0], "r²SCAN+rVV10": [0.06, 0.06, 11.0, 10.9, 10.9], "optB88-vdW": [0.06, 0.06, 11.0, 10.9, 10.9], "RPBE": [-0.02, 0.0, 11.8, 11.6, 11.5], "log10_prefactor": 11.4}, {"step": "H2* → 2 H*", "values": "as above"}], "CO*": [{"step": "CO* → CO(g)", "values": "as above"}, {"step": "CO* → C* + O*", "rev-vdW-DF2": [1.25, 3.12, -20.5, -14.8, -10.8], "r²SCAN+rVV10": [1.18, 3.24, -21.8, -15.9, -11.8], "optB88-vdW": [1.36, 3.23, -21.7, -15.8, -11.7], "RPBE": [1.66, 3.49, -24.5, -18.1, -13.6], "bonds_at_the_saddle": "C–O 1.82 Å", "log10_prefactor": 12.6}], "hfac*": [{"step": "hfac* → CHC(CF3)O* + CF3CO*", "values": "as above"}, {"step": "hfac* → CF3C(O)CC(CF3)O* + H*", "rev-vdW-DF2": [-0.09, 0.68, 7.6, 8.6, 9.4], "r²SCAN+rVV10": [-0.07, 0.7, 7.4, 8.5, 9.3], "optB88-vdW": [-0.1, 0.78, 6.6, 7.8, 8.6], "RPBE": [-0.44, 0.65, 7.9, 8.9, 9.6], "bonds_at_the_saddle": "C–H 1.54 Å", "log10_prefactor": 14.6}]}, "the_precursor_alone": {"about": "One dose and purge of the precursor on the clean face at 400 °C, in rev-vdW-DF2's simulation.", "gases_given_off_less_taken_up_per_nm2": {"CO(g)": 6.2, "Ir(hfac)(CO)2(g)": -3.1, "CF3CHO(g)": 2.1, "H2(g)": 0.48, "CO2(g)": 0.32, "HF(g)": 0.11, "O2(g)": 0.1}, "left_on_each_nm2": {"CF*": 4.5, "CF3C(O)CC(CF3)O*": 1.1, "O*": 0.77, "CC(CF3)O*": 0.41, "CF3CO*": 0.15}, "one_of_its_routes": "Ir(hfac)(CO)2(g) → Ir(s) + CF3C(O)CC(CF3)O* + 2 CO(g) + 1/2 H2(g)", "steps": [{"step": "Ir(hfac)(CO)2(g) → Ir(hfac)(CO)2*", "values": "as above"}, {"step": "Ir(hfac)(CO)2* → Ir(hfac)(CO)* + CO*", "values": "as above"}, {"step": "Ir(hfac)(CO)* → Ir(CO)* + hfac*", "values": "as above"}, {"step": "hfac* → CF3C(O)CC(CF3)O* + H*", "values": "as above"}, {"step": "Ir(CO)* → Ir* + CO*", "values": "as above"}, {"step": "CO* → CO(g)", "times": "2", "values": "as above"}, {"step": "2 H* → H2*", "times": "1/2", "rev-vdW-DF2": [0.96, 1.01, 4.0, 6.0, 7.3], "r²SCAN+rVV10": [1.18, 1.19, 2.2, 4.4, 6.0], "optB88-vdW": [0.88, 0.95, 4.7, 6.5, 7.8], "RPBE": [0.77, 0.93, 4.9, 6.7, 7.9], "bonds_at_the_saddle": "H–H 0.76 Å", "log10_prefactor": 14.9}, {"step": "H2* → H2(g)", "times": "1/2", "values": "as above"}, {"step": "Ir* → Ir(s)", "values": "as above"}]}, "by_thermodynamics": {"about": "Each reactant's most favourable overall reaction by itself or with the film, whatever its rate, among the calculated solids and this network's gases, by rev-vdW-DF2's free energy at 300 °C.", "Ir(hfac)(CO)2": {"reaction": "Ir(hfac)(CO)2(g) → 5/6 IrF6(s) + 1/6 Ir(s) + 5 C(s) + 2 CO2(g) + HF(g)", "electronic energy, and free energy at 200, 300 and 400 °C with each gas at 1 bar, in eV": {"rev-vdW-DF2": [-0.59, -1.8, -2.03, -2.26], "r²SCAN+rVV10": [-0.62, -1.82, -2.05, -2.28], "optB88-vdW": [-0.9, -2.1, -2.33, -2.56], "RPBE": [0.02, -1.19, -1.42, -1.65]}, "agreement": "The functionals agree on the sign at 300 °C, where they differ by up to 0.91 eV, or 46% of its mean size."}, "CH3CH2I": {"reaction": "CH3CH2I(g) → C(s) + CH4(g) + HI(g)", "electronic energy, and free energy at 200, 300 and 400 °C with each gas at 1 bar, in eV": {"rev-vdW-DF2": [-0.24, -0.93, -1.03, -1.14], "r²SCAN+rVV10": [-0.23, -0.91, -1.02, -1.12], "optB88-vdW": [-0.24, -0.92, -1.03, -1.14], "RPBE": [-0.18, -0.86, -0.97, -1.08]}, "agreement": "The functionals agree on the sign at 300 °C, where they differ by up to 0.06 eV, or 6% of its mean size."}, "H2": "none"}, "decomposition_in_the_gas": {"method": "Single points in Gaussian bases in our DFT code, on PBE0-D3(BJ) structures, for the single steps that a search with the learned potential OrbMol-v2 found likeliest. Saddles have transition-state theory's rates, and bonds that break without one a ceiling, from rejoining at every collision. The rates are for 10 Pa of the vapour in 100 Pa of N2, and are forward ones alone, so less is lost where the products rejoin. Surfaces, chains and routes of several steps aren't counted, and can be far faster. Against 5 measured rates of silanes' and aluminium alkyls' eliminations at high pressure, the rates were off by a mean factor of 18.1 in ωB97M-V, 19.8 in PBE0-D3(BJ) and 86.0 in r²SCAN-D4. As free-energy barriers, in ωB97M-V, 8 differences between them of over 0.2 eV (0.68 on average) were 29% off, and 100% had the right sign. So ωB97M-V missed our pass mark (tenfold, with differences under 50% off and 85% right in sign). No transition metal's rate was checked, nor the slowing at low pressure. These rates aren't in the simulation.", "Ir(hfac)(CO)2": {"fastest_at_400_°C": "Ir(hfac)(CO)2 → Ir(hfac)(CO) + CO", "log10 of a ceiling on the calculated channels' forward rate per second at 200, 300 and 400 °C": {"ωB97M-V": [-11.9, -6.6, -2.9], "PBE0-D3(BJ)": [-14.6, -9.0, -4.9], "r²SCAN-D4": [-12.3, -7.7, -4.5], "ωB97M(2)": [-13.8, -8.2, -4.3], "CCSD(T)": [-13.0, -7.5, -3.6]}}, "CH3CH2I": {"fastest_at_400_°C": "CH3CH2I → C2H5 + I", "log10 of a ceiling on the calculated channels' forward rate per second at 200, 300 and 400 °C": {"ωB97M-V": [-9.1, -5.1, -2.4], "PBE0-D3(BJ)": [-9.4, -5.3, -2.5], "r²SCAN-D4": [-8.0, -4.2, -1.5], "ωB97M(2)": [-10.2, -6.0, -3.1], "CCSD(T)": [-10.0, -5.8, -3.0]}}, "H2": {"fastest_at_400_°C": "H2 → 2 H", "log10 of a ceiling on the calculated channels' forward rate per second at 200, 300 and 400 °C": {"ωB97M-V": [-39.8, -31.6, -25.8], "PBE0-D3(BJ)": [-38.0, -30.1, -24.5], "r²SCAN-D4": [-39.4, -31.3, -25.6], "ωB97M(2)": [-39.8, -31.6, -25.8], "CCSD(T)": [-40.2, -31.9, -26.1]}}}}, "simulated_growth": {"about": "Simulated every 25 °C. Growth is the metal's atoms a nm² in the last cycle, and counts from 0.15. It's unlimited, as in chemical vapour deposition, if it's over 30 or if a dose of the precursor by itself still deposits over a quarter as much after 200 to 1,900 s of it, on the shared steps, which lack any traps or routes that this cycle's add. That deposit may then still be changing, by tenfold or more. What one reactant deposits otherwise is named at about that share, and etching is a net loss of the metal. Such rates assume an endless supply of gas. Self-limited growth needn't be saturated, since the cycle may clear the residues that stop a reactant by itself. A window is where growth is self-limited, the metal's share of the deposit is within 9 at.% of the film's, the precursor doesn't go on depositing with its residues, and no foreign solid is named. One is named only if it's favoured at the end of every dose (in unlimited growth, of the precursor's), among the elements and the incomplete set of compounds, nearly all binary, that were calculated. The face also has to hold over one atom a nm² of each of its foreign elements, even if only in whole ligands, so a solid may be favoured within a window too. Of several, the one that gains most for each of its atoms is named, though another may be more stable. Where the cycles swing, and no solid passes that test in all of them, one that passes it in over half of them is named. All four functionals put every checked deposition from a halide, a carbonyl or RuO4 too far uphill, by about half of its enthalpy's mean size, so a lack of growth, or etching, may be false even where they agree.", "doubt": "The precursor's carbon has no sink in the model's main runs, so any that stays shuts the face, and limits the growth by assumption. A lack of deposition by the precursor alone, or a window's upper end, is therefore no sign that it's stable. In the other limit, if its carbon can also become graphite with no barrier, which may be too easy, the precursor alone still stops up to 650 °C in rev-vdW-DF2. Other residues, or fragments that don't reach bare C, can still shut the face, so that is no sign of stability either. Whether rev-vdW-DF2 has a window rests on which adsorbates are assumed to crowd each other.", "rev-vdW-DF2": {"outcomes": {"50 to 150 °C": "no growth of Ir, with solid C favoured", "175 to 650 °C": "self-limited growth, with solid C favoured"}, "°C": [100, 150, 200, 250, 300, 350, 400], "Ir in a cycle": [0, 0.034, 0.94, 1.7, 1.9, 2.1, 2.3], "Ir from the precursor alone, with no sink for its carbon": [0, 0.011, 0, 0, 0, 0, 0], "Ir from the precursor alone, if its residues can form solids, and its carbon graphite, with no barrier": [0, 0.013, 0, 0, 0, 0, 0], "C left in broken ligands by its first dose": [6.0, 6.3, 6.9, 11, 12, 12, 11], "at_150_°C_where_the_cycles_give_no_growth": {"left_on_each_nm2": {"CH*": 7.6, "I*": 6.7, "CH3C*": 0.5, "CH2C*": 0.088}, "most_limiting_step": "CH3* + H* → CH4*, in the dose and purge of H2. Its barrier on the bare face is 0.71 eV. Made ten times faster both ways, it raises the growth a few cycles later from 0.034 to 0.67, the most of 24 tried that pile up no residue. Over the last 20 of 200 more cycles the mean growth is 0.62 with that haste, and 0.034 without."}}, "r²SCAN+rVV10": {"outcomes": {"50 °C": "no growth of Ir", "75 to 150 °C": "no growth of Ir, with solid C favoured", "175 to 650 °C": "self-limited growth"}, "°C": [100, 150, 200, 250, 300, 350, 400], "Ir in a cycle": [0, 0.062, 1.4, 2.1, 3.0, 3.2, 3.3], "Ir from the precursor alone, with no sink for its carbon": [0, 0, 0, 0, 0, 0, 0], "Ir from the precursor alone, if its residues can form solids, and its carbon graphite, with no barrier": [0, 0, 0.0057, 0, 0, 0, 0], "C left in broken ligands by its first dose": [6.8, 6.3, 6.6, 8.8, 12, 12, 12], "at_150_°C_where_the_cycles_give_no_growth": {"left_on_each_nm2": {"CO*": 8.8, "I*": 6.8, "H*": 0.65, "CH*": 0.21}, "most_limiting_step": "CO* → CO(g), in the dose and purge of CH3CH2I. Its barrier on the bare face is 2.43 eV. Made ten times faster both ways, it raises the growth a few cycles later from 0.062 to 0.26, the most of 22 tried that pile up no residue. Over the last 20 of 200 more cycles the mean growth is 0.27 with that haste, and 0.062 without."}}, "optB88-vdW": {"outcomes": {"50 to 175 °C": "no growth of Ir, with solid C favoured", "200 to 550 °C": "self-limited growth, with solid C favoured", "575 to 650 °C": "self-limited growth"}, "°C": [100, 150, 200, 250, 300, 350, 400], "Ir in a cycle": [0.007, 0, 0.59, 1.8, 2.1, 2.2, 2.3], "Ir from the precursor alone, with no sink for its carbon": [0, 0.016, 0, 0, 0, 0, 0], "Ir from the precursor alone, if its residues can form solids, and its carbon graphite, with no barrier": [0, 0.018, 0, 0, 0, 0, 0], "C left in broken ligands by its first dose": [6.4, 6.5, 7.6, 12, 13, 13, 12], "at_175_°C_where_the_cycles_give_no_growth": {"left_on_each_nm2": {"I*": 6.5, "CH*": 5.7, "CH3C*": 1.0, "CH2C*": 0.69}, "most_limiting_step": "CH3* + H* → CH4*, in the dose and purge of H2. Its barrier on the bare face is 0.77 eV. Made ten times faster both ways, it raises the growth a few cycles later from 0.063 to 1.2, the most of 22 tried that pile up no residue. Over the last 20 of 200 more cycles the mean growth is 1.2 with that haste, and 0.063 without."}}, "RPBE": {"outcomes": {"50 to 125 °C": "no growth of Ir", "150 to 525 °C": "no growth of Ir, with solid C favoured", "550 to 650 °C": "no growth of Ir"}, "°C": [100, 150, 200, 250, 300, 350, 400], "Ir in a cycle": [0, 0, 0, 0, 0, 0, 0], "Ir from the precursor alone, with no sink for its carbon": [0, 0, 0, 0, 0, 0, 0], "Ir from the precursor alone, if its residues can form solids, and its carbon graphite, with no barrier": [0, 0, 0, 0, 0, 0, 0], "C left in broken ligands by its first dose": [0, 0, 0, 0, 0, 0, 0], "at_400_°C_where_the_cycles_give_no_growth": {"left_on_each_nm2": {"C*": 2.6}, "most_limiting_step": "Ir(hfac)(CO)2* → Ir(hfac)(CO)* + CO*, in the dose and purge of Ir(hfac)(CO)2. Its barrier on the bare face is 0.22 eV. Made ten times faster both ways, it raises the growth a few cycles later from 0.00065 to 0.0051, the most of 38 tried that pile up no residue. Over the last 20 of 200 more cycles the mean growth is 0.0056 with that haste, and 0.00065 without."}}, "rev-vdW-DF2, if every adsorbate crowds every other": {"50 to 100 °C": "no growth of Ir, with solid C favoured", "125 to 150 °C": "no growth of Ir", "175 to 375 °C": "self-limited growth", "400 to 575 °C": "self-limited growth, with solid C favoured", "600 °C": "self-limited growth", "625 to 650 °C": "self-limited growth, with solid C favoured"}, "rev-vdW-DF2, if a metal atom can join or leave the film with one halogen, as at a kink": {"50 to 150 °C": "no growth of Ir, with solid C favoured", "175 to 650 °C": "self-limited growth, with solid C favoured"}}, "one_simulated_cycle": {"about": "Cycle 31 of rev-vdW-DF2's simulation at 300 °C, on each nm². Only the largest amounts are given.", "doses": [{"dose": "Ir(hfac)(CO)2", "gases_given_off_less_taken_up": {"CO(g)": 3.9, "Ir(hfac)(CO)2(g)": -1.9, "H2(g)": 0.48, "CF3CHO(g)": 0.38, "C2H2(g)": 0.0057}, "left_after_its_purge": {"I*": 3.9, "CC(CF3)O*": 3.5, "CH*": 0.85, "C*": 0.087}}, {"dose": "CH3CH2I", "gases_given_off_less_taken_up": {"CH3CH2I(g)": -520, "C2H4(g)": 510, "H2(g)": 240, "I2(g)": 240, "HI(g)": 33, "CF3CHO(g)": 3.5, "C2H2(g)": 2.1}, "left_after_its_purge": {"CH*": 6.8, "I*": 6.8, "CHC*": 0.53, "CH2C*": 0.44, "C*": 0.22, "C2*": 0.077}}, {"dose": "H2", "gases_given_off_less_taken_up": {"H2(g)": -8.6, "CH4(g)": 4.5, "HI(g)": 2.9, "C2H4(g)": 1.1, "CF3CHO(g)": 0.046}, "left_after_its_purge": {"I*": 3.9, "C*": 2.3, "CH*": 0.31}}]}, "simulated_window_up_to_400_°C": {"rev-vdW-DF2": "none", "r²SCAN+rVV10": "175 to 400 °C", "optB88-vdW": "none", "RPBE": "none", "agreement": "The functionals disagree on whether there is one.", "rev-vdW-DF2, if every adsorbate crowds every other": "175 to 375 °C", "rev-vdW-DF2, if a metal atom can join or leave the film with one halogen, as at a kink": "none", "what the precursor's own deposition leaves of each window if its carbon can also become graphite with no barrier": {"r²SCAN+rVV10": "175 to 400 °C"}, "self-limited growth, without the window's other conditions": {"rev-vdW-DF2": "175 to 400 °C", "r²SCAN+rVV10": "175 to 400 °C", "optB88-vdW": "200 to 400 °C", "RPBE": "none"}}}